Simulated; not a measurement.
{"formula": "Mo2N", "space_group": "I4_1/amd", "property": "relaxed structure and ground state", "method": {"name": "vdW-DF3-opt2", "program": "VASP 6.6.1", "in_general": "The crystal is relaxed with density functional theory in VASP, a plane-wave PAW code, using vdW-DF3-opt2, a nonlocal van der Waals functional, with spin. DFT starts from a learned potential's guess (PET-MAD or PET-OMat) where that lies near the starting structure, and from the starting structure too where the guess goes far. A few collinear magnetic orders are tried wherever a moment survives, and the relaxation keeps the starting symmetry unless such an order lowers it. All this is at 0 K, for perfectly ordered crystals, without zero-point energy, spin–orbit coupling or a Hubbard U. VASP gives the energies, forces and stresses, and our own optimiser moves the atoms and the cell, with the stress corrected for the finite cutoff."}, "values": {"volume_Å3_per_atom": 11.94, "density_g_per_cm3": 9.55, "formation_energy_eV_per_atom": -0.416, "band_gap_eV": 0.0, "magnetic_order": "none"}, "structure": {"origin_choice": 2, "cell": {"a": 4.239, "c": 7.974}, "sites": [["Mo", "8e", 0, 0.25, 0.1371], ["N", "4a", 0, 0.75, 0.125]], "relaxed_in": "vdW-DF3-opt2", "starting_structure": "a measured one from the Crystallography Open Database", "before_relaxation": {"space_group": "I4_1/amd", "origin_choice": 2, "cell": {"a": 4.2, "c": 8}, "sites": [["Mo", "8e", 0, 0.25, 0.133], ["N", "4a", 0, 0.75, 0.125]]}}, "measured": ["Measured at an unlisted temperature: a = 4.200 Å and c = 8.000 Å (Monatshefte für Chemie 101, 127, 1970; COD 1541975). The relaxed volume is 1.5% larger. In the measured cell, the relaxed fractional coordinates put every atom within 0.04 Å of its measured place."], "notes_on_the_results": {"notes": ["Relaxed Mo₂N: space group I4_1/amd, 6 atoms in the primitive cell, 11.94 Å³ per atom, 9.55 g/cm³", "Neighbours: Mo has 3 N (1 at 2.09 and 2 at 2.12 Å) and 12 Mo at 2.78 to 3.05 Å. N has 6 Mo (2 at 2.09 and 4 at 2.12 Å) [NMo₆ octahedron].", "Formation energy: −0.416 eV per atom, from bcc Mo (space group Im-3m) and N₂ molecules.", "Magnetism: no moments. No lower state came from starting with parallel or opposed spins.", "Band gap (vdW-DF3-opt2): none, so it is a metal. The density of states at the Fermi level, averaged over about 0.1 eV, is 0.75 per eV per atom."]}, "run_times": {"this_calculation": ["VASP, vdW-DF3-opt2 single point, 12 runs: from 25 s (6 atoms, 392 k-points, light settings) to 4.0 min (12 atoms, 216 k-points, spin-polarised, light settings) on 16 vCPUs, summing to 18 min.", "The learned potential PET-OMat, finite-difference Hessian to precondition DFT's relaxation, 2 runs (6 atoms): 9 to 12 s each on 4 vCPUs (AMD EPYC).", "VASP, vdW-DF3-opt2 relaxation, 2 runs (6 atoms, 4 steps): 89 s (245 k-points) and 2.4 min (800 k-points) on 16 vCPUs (AMD EPYC).", "VASP, vdW-DF3-opt2 single point with band energies (6 atoms, 600 k-points, bands at 153 k-points): 63 s on 16 vCPUs (AMD EPYC).", "Together these used 6.2 vCPU-hours."]}}